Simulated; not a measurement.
{"material": "amorphous SiO₂/largely crystalline HfO₂ with an oxide layer of 75% Na and 25% Li", "family": "dipole layers between amorphous silica and largely crystalline hafnia", "design": {"dopant": "Li", "codopant": "Na", "share": 75}, "added_cations_1e14_per_cm2": {"Li": 1.81, "Na": 5.44}, "method": "Learned potentials made this structure. NEP89 quenched the two films, and PET-MAD relaxed them, and then, with every mass set to 25 u, melted the middle of the stack at 5000 K, held it at 3200 K for 4.5 ps, cooled it to 1400 K in 9 ps and then to 100 K, and relaxed it. r²SCAN at 500 eV (PAW, Γ point, dipole correction) then relaxed it for up to 12 steps, towards 0.12 eV/Å. Atoms tagged 0 stayed where the potentials put them, and those tagged 2 moved as one body. The undoped stacks' and crystalline oxides' values were calculated beforehand in the DFT code, with the same PAW files. A threshold shift is the vacuum step of a blank, which is the same stack with a layer of HfO₂, less this stack's.", "check_against_measurements": "This method missed its check: for six elements, differences between mean shifts were 0.32 V off, where 0.25 was allowed and predicting no change gives 0.44. That supports a large change's direction, and not its size. The other quantities are unchecked. No measured shift was compared for Li. No measured shift was compared for Na.", "limits": "There is no silicon channel, gate metal or fixed charge, and the layer was put at the interface by hand. The potentials have no explicit long-range electrostatics. PET-MAD's energies favour large dipoles more than r²SCAN's do, so it probably exaggerates differences between layers. The slab's free faces can set its gap. The melt's height is fixed by an assumed volume for each oxide, which the added thickness mostly repeats.", "note": "This is one small glass. Its step scatters from glass to glass by 0.6 to 1.2 V, depending on the layer, so only the mean of many is a prediction. A state's shares are as the DFT code divides it among the atoms, and another division would give other shares.", "zero_of_the_shifts": "The blank only adds HfO₂ to HfO₂, which should shift nothing, yet its vacuum step lies 0.26 ± 0.05 V from that of the stack with no layer, for an unknown cause. So the zero of these shifts is unsure by about that much, and those from the blank were mostly more negative than the measured ones.", "threshold_shift_of_all_cells_V": {"mean": -1.454, "standard_error": 0.088, "cells": 125, "mean_from_the_stack_with_no_layer": -1.189}, "r2SCAN": {"vacuum_step_hafnia_less_silica_eV": -1.644, "slab_gap_eV": 2.749, "highest_filled_state_shares": {"O": 0.93, "Si": 0.05, "Hf": 0.0, "Na": 0.0, "Li": 0.01}, "lowest_empty_state_shares": {"O": 0.47, "Si": 0.0, "Hf": 0.53, "Na": 0.0, "Li": 0.0}, "threshold_shift_V": 0.262, "largest_force_left_eV_per_angstrom": 0.076, "dopants": {"Li": {"effective_coordination_number": 3.23, "oxygen_bond_angstrom": 1.917, "share_of_its_oxygens_on_Si": 1.0, "share_of_its_oxygens_on_Hf": 0.0}, "Na": {"effective_coordination_number": 3.97, "oxygen_bond_angstrom": 2.39, "share_of_its_oxygens_on_Si": 0.83, "share_of_its_oxygens_on_Hf": 0.38}}, "Si_O_Si_bridges": 41, "oxygens_on_one_Si": 14, "O_O_bonds": 0}, "structure_from_the_learned_potentials": {"cell_angstrom": [10.5, 10.5, 28.0], "elements": "O O O O O O O O Si O Si O O O Si O Si O O Si O Si O O Si Si Si O O O Si O O O Si O Si O O O Si O O O O O O O O Si Si Si Si O Si O O O O Si O O Si O Si O Si O O O Si Si Hf O O Hf Hf O O O O Hf O O O O O Hf O Hf O O O O Hf O O Hf O Hf O Hf O O O O O O Hf O O O O Hf Hf Hf O Hf O O Hf O O O Hf O Hf O O O Hf Hf O O Hf O Hf O O O Hf O Hf O O Na Na Na Li O Li Na Na Na O O", "tags": "001010101101101100101000000111100101010101101000101000101111001110101011212122221212212111121121211212122211222212112122112122122122112111121211111111111111", "positions_angstrom": [[5.346, 7.885, 5.546], [6.791, 5.822, 5.946], [9.781, 0.704, 9.914], [0.037, 2.566, 6.762], [6.962, 4.91, 9.518], [3.437, 4.273, 8.18], [9.203, 4.53, 12.806], [1.665, 0.792, 5.793], [3.032, 9.375, 10.682], [8.698, 8.882, 9.339], [1.586, 2.216, 6.556], [7.405, 0.189, 10.719], [1.764, 10.239, 10.126], [2.336, 8.826, 7.292], [8.398, 10.402, 9.392], [1.886, 3.481, 10.038], [7.77, 0.373, 6.394], [4.191, 5.452, 5.922], [6.886, 10.443, 13.369], [1.474, 7.513, 7.768], [5.847, 1.902, 11.764], [8.383, 5.905, 6.216], [7.542, 0.557, 7.99], [5.347, 9.317, 7.742], [9.937, 8.491, 6.006], [5.214, 8.133, 8.857], [2.143, 9.734, 5.931], [1.391, 3.81, 12.937], [4.91, 5.527, 11.198], [3.87, 8.47, 9.667], [0.461, 0.259, 10.964], [5.153, 6.782, 7.941], [8.458, 3.424, 8.081], [3.409, 2.232, 12.353], [2.932, 2.97, 8.995], [4.121, 10.479, 11.215], [5.375, 6.476, 6.344], [7.094, 3.532, 14.225], [8.534, 5.994, 7.841], [2.492, 8.466, 11.918], [9.028, 3.075, 6.583], [6.73, 8.886, 15.725], [9.452, 4.794, 10.251], [8.937, 9.77, 6.095], [0.991, 7.257, 13.764], [9.098, 7.178, 5.469], [3.725, 9.862, 5.49], [1.899, 6.135, 6.989], [0.862, 1.478, 11.952], [8.52, 4.809, 8.951], [6.257, 6.004, 10.574], [2.922, 4.879, 6.75], [5.168, 9.394, 6.113], [10.449, 7.977, 7.46], [8.516, 3.234, 13.513], [0.84, 8.941, 5.226], [6.266, 7.585, 9.987], [0.057, 9.492, 11.978], [9.916, 6.962, 11.621], [1.898, 2.335, 12.963], [6.382, 10.398, 5.68], [2.355, 1.893, 7.942], [1.172, 8.603, 12.869], [4.234, 2.229, 9.739], [6.545, 10.372, 14.993], [8.192, 1.866, 5.886], [4.337, 1.583, 11.246], [2.261, 3.598, 5.958], [1.488, 7.238, 9.321], [8.988, 4.465, 5.731], [9.052, 5.674, 11.649], [7.131, 0.994, 12.102], [3.863, 2.528, 22.348], [9.402, 2.813, 14.81], [2.574, 4.281, 22.718], [2.917, 0.086, 15.366], [1.198, 4.28, 21.248], [0.075, 9.53, 20.952], [7.855, 6.023, 20.758], [7.85, 9.525, 20.757], [6.42, 4.563, 19.144], [3.86, 9.528, 22.349], [7.461, 6.092, 11.716], [5.328, 6.029, 20.951], [5.014, 7.778, 22.769], [8.99, 2.515, 17.719], [2.601, 9.528, 20.766], [5.362, 4.733, 17.416], [3.56, 4.066, 17.969], [2.52, 2.469, 18.673], [6.756, 0.879, 18.982], [7.819, 7.777, 22.71], [9.133, 10.087, 18.086], [1.57, 6.238, 16.643], [1.197, 7.781, 21.25], [1.806, 7.868, 19.044], [2.569, 0.778, 22.72], [1.283, 7.947, 15.66], [2.019, 1.593, 14.412], [3.865, 6.028, 22.346], [5.003, 0.314, 15.353], [6.449, 4.279, 21.243], [9.838, 8.505, 15.692], [10.26, 7.781, 22.773], [5.016, 4.278, 22.771], [2.571, 7.781, 22.722], [4.222, 6.548, 18.024], [1.341, 4.198, 19.132], [9.108, 9.528, 22.341], [2.605, 6.032, 20.765], [0.078, 2.53, 20.952], [5.324, 9.53, 20.953], [7.64, 4.822, 16.902], [9.11, 2.529, 22.342], [8.546, 8.525, 17.125], [7.776, 2.941, 16.14], [5.011, 0.779, 22.773], [5.173, 0.93, 17.637], [7.818, 0.781, 22.706], [10.258, 0.779, 22.77], [2.344, 5.929, 18.443], [1.692, 9.694, 16.791], [7.821, 4.281, 22.719], [6.873, 7.356, 18.002], [6.441, 0.78, 21.241], [7.852, 2.537, 20.758], [2.593, 9.728, 18.634], [0.081, 6.031, 20.957], [10.263, 4.277, 22.772], [1.276, 0.824, 19.115], [1.195, 0.78, 21.248], [9.11, 6.027, 22.344], [4.46, 9.454, 17.769], [3.143, 1.395, 16.954], [6.444, 7.78, 21.24], [5.34, 5.919, 15.781], [5.012, 7.738, 16.534], [7.492, 0.858, 15.841], [3.974, 1.066, 19.203], [2.603, 2.526, 20.766], [8.011, 5.85, 18.573], [5.326, 2.53, 20.953], [8.72, 1.21, 19.032], [5.806, 2.776, 16.894], [3.464, 8.366, 15.46], [2.676, 5.726, 10.568], [10.2, 0.578, 15.011], [8.099, 8.428, 11.541], [0.562, 3.578, 11.191], [8.367, 1.986, 12.452], [10.227, 7.757, 9.799], [6.287, 2.7, 8.883], [0.541, 5.039, 14.429], [5.411, 4.97, 13.424], [9.47, 7.048, 18.08], [1.51, 9.606, 14.146]]}, "structure_after_r2SCAN": {"cell_angstrom": [10.5, 10.5, 28.0], "elements": "O O O O O O O O Si O Si O O O Si O Si O O Si O Si O O Si Si Si O O O Si O O O Si O Si O O O Si O O O O O O O O Si Si Si Si O Si O O O O Si O O Si O Si O Si O O O Si Si Hf O O Hf Hf O O O O Hf O O O O O Hf O Hf O O O O Hf O O Hf O Hf O Hf O O O O O O Hf O O O O Hf Hf Hf O Hf O O Hf O O O Hf O Hf O O O Hf Hf O O Hf O Hf O O O Hf O Hf O O Na Na Na Li O Li Na Na Na O O", "tags": "001010101101101100101000000111100101010101101000101000101111001110101011212122221212212111121121211212122211222212112122112122122122112111121211111111111111", "positions_angstrom": [[5.346, 7.885, 5.546], [6.791, 5.822, 5.946], [9.851, 0.84, 9.702], [0.037, 2.566, 6.762], [6.966, 4.91, 9.526], [3.437, 4.273, 8.18], [9.293, 4.799, 12.83], [1.665, 0.792, 5.793], [3.093, 9.504, 10.653], [8.7, 8.982, 9.339], [1.586, 2.216, 6.556], [7.515, 0.411, 10.695], [1.889, 10.461, 10.091], [2.336, 8.826, 7.292], [8.444, 10.507, 9.347], [1.875, 3.473, 10.017], [7.77, 0.373, 6.394], [4.191, 5.452, 5.922], [6.911, 10.813, 13.322], [1.474, 7.513, 7.768], [5.846, 2.107, 11.665], [8.383, 5.905, 6.216], [7.542, 0.557, 7.99], [5.347, 9.317, 7.742], [9.937, 8.491, 6.006], [5.214, 8.133, 8.857], [2.143, 9.734, 5.931], [1.449, 4.126, 12.64], [4.895, 5.613, 11.166], [3.893, 8.526, 9.677], [0.502, 0.465, 10.801], [5.153, 6.782, 7.941], [8.458, 3.424, 8.081], [3.356, 2.255, 12.291], [2.932, 2.97, 8.995], [4.24, 10.541, 11.216], [5.375, 6.476, 6.344], [7.024, 3.915, 14.066], [8.534, 5.994, 7.841], [2.476, 8.636, 11.875], [9.028, 3.075, 6.583], [6.517, 9.313, 15.547], [9.456, 4.862, 10.249], [8.937, 9.77, 6.095], [0.836, 7.59, 13.677], [9.098, 7.178, 5.469], [3.725, 9.862, 5.49], [1.899, 6.135, 6.989], [0.761, 1.712, 11.809], [8.52, 4.809, 8.951], [6.261, 6.036, 10.548], [2.922, 4.879, 6.75], [5.168, 9.394, 6.113], [10.449, 7.977, 7.46], [8.473, 3.546, 13.452], [0.84, 8.941, 5.226], [6.297, 7.614, 9.958], [0.038, 9.69, 11.755], [9.879, 7.15, 11.49], [1.826, 2.611, 12.75], [6.382, 10.398, 5.68], [2.355, 1.893, 7.942], [1.108, 8.869, 12.724], [4.237, 2.241, 9.697], [6.343, 10.806, 14.862], [8.192, 1.866, 5.886], [4.355, 1.658, 11.214], [2.261, 3.598, 5.958], [1.494, 7.271, 9.324], [8.988, 4.465, 5.731], [9.068, 5.839, 11.596], [7.177, 1.28, 12.013], [3.6, 3.132, 22.106], [9.244, 3.068, 14.792], [2.311, 4.885, 22.476], [2.722, 0.518, 15.171], [0.935, 4.884, 21.007], [-0.187, 10.135, 20.71], [7.592, 6.628, 20.516], [7.587, 10.129, 20.515], [6.161, 5.132, 18.924], [3.597, 10.132, 22.107], [7.459, 6.159, 11.686], [5.066, 6.633, 20.709], [4.751, 8.382, 22.528], [8.77, 2.996, 17.601], [2.339, 10.133, 20.524], [5.121, 5.244, 17.193], [3.29, 4.612, 17.7], [2.286, 3.016, 18.426], [6.514, 1.424, 18.782], [7.557, 8.381, 22.468], [8.884, 10.559, 17.881], [1.337, 6.689, 16.462], [0.934, 8.385, 21.008], [1.573, 8.443, 18.798], [2.306, 1.383, 22.478], [1.038, 8.404, 15.516], [1.772, 2.006, 14.261], [3.603, 6.632, 22.104], [4.782, 0.734, 15.068], [6.186, 4.884, 21.002], [9.614, 9.06, 15.434], [9.998, 8.385, 22.532], [4.753, 4.883, 22.529], [2.309, 8.385, 22.48], [4.019, 7.063, 17.838], [1.1, 4.773, 18.91], [8.846, 10.132, 22.099], [2.343, 6.636, 20.523], [-0.185, 3.135, 20.71], [5.062, 10.135, 20.712], [7.404, 5.296, 16.707], [8.847, 3.134, 22.1], [8.319, 9.024, 16.866], [7.563, 3.394, 16.027], [4.749, 1.384, 22.531], [4.968, 1.454, 17.416], [7.556, 1.385, 22.464], [9.996, 1.384, 22.528], [2.131, 6.468, 18.246], [1.44, 10.195, 16.568], [7.558, 4.886, 22.477], [6.655, 7.886, 17.806], [6.179, 1.384, 20.999], [7.589, 3.142, 20.516], [2.349, 10.31, 18.389], [-0.182, 6.636, 20.715], [10.0, 4.882, 22.53], [1.01, 1.405, 18.876], [0.932, 1.384, 21.006], [8.847, 6.632, 22.102], [4.215, 9.989, 17.545], [2.915, 1.857, 16.749], [6.181, 8.384, 20.998], [5.126, 6.429, 15.569], [4.786, 8.232, 16.358], [7.129, 1.303, 15.86], [3.753, 1.654, 18.978], [2.341, 3.13, 20.525], [7.785, 6.38, 18.348], [5.063, 3.135, 20.711], [8.499, 1.656, 18.868], [5.541, 3.297, 16.662], [3.213, 8.799, 15.321], [2.616, 5.725, 10.624], [10.089, 0.928, 14.741], [8.033, 8.556, 11.459], [0.452, 3.732, 10.996], [8.36, 2.338, 12.343], [10.23, 7.881, 9.732], [6.29, 2.711, 8.87], [0.681, 5.33, 14.271], [5.369, 5.376, 13.401], [9.251, 7.542, 17.784], [1.386, 9.971, 13.926]]}, "run_times": ["melt and quench of 2 cells with the learned potential PET-MAD, 64 runs (156 atoms): 2,071 to 7,393 s each on 4 vCPUs (AMD EPYC, Intel Xeon).", "r²SCAN relaxation, 126 runs (156 atoms): 105 to 1,042 s each on 16 vCPUs (AMD EPYC, Intel Xeon).", "HSE06 single point, 4 runs (156 atoms): 309 to 415 s each on 16 vCPUs (AMD EPYC)."]}